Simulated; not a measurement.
{"formula": "C5H5AgO4", "space_group": "P2_1", "property": "refractive index and optical absorption", "method": {"name": "r²SCAN+rVV10 by independent particles, moved to HSE06's gap, without excitons, local fields, phonons or spin–orbit coupling", "program": "dft", "known_error": "In our tests on 54 crystals with direct gaps over 1.2 eV, it missed the refractive index measured below the gap by 3% on average, while Abbe numbers were about a quarter too high, and absorption near the edge was often only half the measured."}, "notes": ["Local fields would lower the index and the absorption most for light polarised perpendicular to its chains.", "Coordinates of k are in the reciprocal axes of the conventional cell.", "The remaining notes are on the crystal's structure and ground state.", "r²SCAN+rVV10 puts Cu's and Ag's filled d levels too high, so such a compound's gap is typically 0.6 to 1.1 eV too narrow, and can close."], "values": {"refractive_index_at_long_wavelengths": 1.68, "electronic_permittivity": 2.84, "refractive_index_at_589_nm": 1.71, "refractive_index_at_589_nm_by_polarisation": {"at 8° from c": 1.64, "nearly perpendicular to the bc plane": 1.73, "along b": 1.75}, "birefringence_at_long_wavelengths": 0.098, "birefringence_at_589_nm": 0.108, "abbe_number": 44, "onset_of_direct_absorption_at_1_per_μm_eV": 4.99, "onset_above_band_gap_eV": 0.18, "onset_of_direct_absorption_at_10_per_μm_eV": 5.84, "direct_absorption_at_589_nm_per_μm": 0, "efficiency_of_an_ideal_solar_cell_0.5_μm_thick_by_direct_absorption_percent": 0.0}, "structure": {"cell": {"a": 9.316, "b": 5.282, "c": 12.572, "beta": 108.27}, "sites": [["Ag", "2a", 0.1643, 0, 0.2772], ["Ag", "2a", 0.3215, 0.5562, 0.2958], ["H", "2a", 0.0748, 0.269, 0.6437], ["H", "2a", 0.1095, 0.0219, 0.0543], ["H", "2a", 0.1423, 0.6879, 0.8901], ["H", "2a", 0.1607, 0.7022, 0.6624], ["H", "2a", 0.2599, 0.1507, 0.6739], ["H", "2a", 0.261, 0.37, 0.0236], ["H", "2a", 0.265, 0.8106, 0.081], ["H", "2a", 0.3284, 0.568, 0.7546], ["H", "2a", 0.3371, 0.8224, 0.5627], ["H", "2a", 0.412, 0.1911, 0.111], ["C", "2a", 0.0176, 0.0354, 0.8395], ["C", "2a", 0.1599, 0.8907, 0.9046], ["C", "2a", 0.1672, 0.2978, 0.5097], ["C", "2a", 0.1838, 0.3033, 0.6319], ["C", "2a", 0.2069, 0.9678, 0.0289], ["C", "2a", 0.2504, 0.5643, 0.6696], ["C", "2a", 0.3166, 0.1852, 0.0342], ["C", "2a", 0.3297, 0.623, 0.5821], ["C", "2a", 0.3713, 0.1404, 0.935], ["C", "2a", 0.485, 0.4995, 0.6194], ["O", "2a", 0.0334, 0.2616, 0.8161], ["O", "2a", 0.1056, 0.4149, 0.1803], ["O", "2a", 0.1018, 0.1414, 0.4407], ["O", "2a", 0.2357, 0.4992, 0.4811], ["O", "2a", 0.284, 0.9637, 0.8665], ["O", "2a", 0.409, 0.1279, 0.3162], ["O", "2a", 0.474, 0.2391, 0.9114], ["O", "2a", 0.4927, 0.273, 0.5914]], "relaxed_in": "r²SCAN+rVV10", "starting_structure": "a measured one from the Crystallography Open Database"}, "ground_state": {"method": "r²SCAN+rVV10", "program": "dft", "energy_above_hull_meV_per_atom": 205, "magnetic_order": "none"}, "notes_on_the_results": {"notes": ["Every transition is moved up by 1.31 eV, which makes the least direct gap 4.99 eV, as in HSE06. The band gap in HSE06 is 4.81 eV, and without phonons nothing is absorbed between the two.", "The transition across r²SCAN+rVV10's least direct gap, at a point near k = (0.04, 0.41, −0.49), is weak: its Kane energy 2|p|²/m is 0.13 eV, as a mean over polarisations. That is summed over the 2 transitions within about 0.03 eV of the lowest. The first transition at that point whose mean Kane energy is 1 eV or more lies 2.77 eV higher.", "Some polarisation reaches 1 per μm at 4.99 eV, and at 5.63 eV all of them do, a spread of 0.64 eV. The first polarisation lies along b and the last at 24° from c, 90° apart. In between, the strongest absorption falls back to 1.8 per μm, at 5.44 eV.", "Up to 12 eV, the mean ε₂, smoothed by 0.1 eV, has peaks of 0.43 at 5.2 eV, 1.2 at 6.0 eV, 2.0 at 7.7 eV and 2.3 at 8.5 eV.", "The onsets share the error of HSE06's gap. In our tests on crystals other than halides to which it gave 4 to 6 eV, HSE06 missed 14 measured band gaps by 0.4 eV on average, nearly always too narrow, and 28 edges of absorption by as much, either way.", "The remaining notes are on the crystal's structure and ground state.", "Its volume ends 7% smaller than in the measured structure from which it began. The calculation leaves out thermal and zero-point expansion."]}, "run_times": {"this_property": ["HSE06 single point with band energies (60 atoms, 12 k-points, bands at 7 k-points): 69 s on 16 vCPUs (AMD EPYC).", "r²SCAN+rVV10 single point with independent-particle optics (60 atoms, 36 k-points, 18-point k-mesh for the optics, 280 bands, k·p interpolation between the k-points): 54 s on 16 vCPUs (AMD EPYC).", "r²SCAN+rVV10 single point with independent-particle optics (60 atoms, 36 k-points, 1 k-point for the optics, 90 empty bands): 66 s on 16 vCPUs (AMD EPYC).", "Together these used 50 vCPU-minutes."]}}